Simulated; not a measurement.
{"formula": "DyAl3Cl12", "space_group": "P3_112", "property": "band gap", "method": {"name": "HSE06, without phonons or spin–orbit coupling", "program": "our DFT code"}, "notes": ["Real 4f levels can lie within the gap, and absorb light below it.", "The remaining notes are on the crystal's structure and ground state.", "Dy is calculated as trivalent, with its 4f electrons held in the core, so their moment and levels are left out. Its PAW file is pslibrary's, regenerated with an added f projector that was set by agreement with VASP."], "values": {"band_gap_eV": 5.7, "gap_type": "direct", "valence_top_at": "Γ", "conduction_bottom_at": "Γ", "least_direct_gap_eV": 5.7}, "structure": {"cell": {"a": 10.331, "c": 15.305}, "sites": [["Dy", "3a", 0.1689, 0.8311, "1/3"], ["Al", "3b", 0.9286, 0.0714, "5/6"], ["Al", "6c", 0.0305, 0.4434, 0.2653], ["Cl", "6c", 0.0092, 0.1754, 0.5147], ["Cl", "6c", 0.0208, 0.4775, 0.6087], ["Cl", "6c", 0.1589, 0.3401, 0.2846], ["Cl", "6c", 0.1616, 0.5028, 0.8041], ["Cl", "6c", 0.2796, 0.1297, 0.3849], ["Cl", "6c", 0.5007, 0.1808, 0.8753]], "relaxed_in": "r²SCAN+rVV10", "starting_structure": "a measured one from the Crystallography Open Database"}, "ground_state": {"method": "r²SCAN+rVV10", "program": "our DFT code", "energy_above_hull_meV_per_atom": 39, "band_gap_eV": 4.73, "magnetic_order_without_4f_moments": "none"}, "notes_on_the_results": {"notes": ["The remaining notes are on the crystal's structure and ground state.", "Its volume ends 5% smaller than in the measured structure from which it began. The calculation leaves out thermal and zero-point expansion."], "on_the_method": {"known_error": "In our tests on ten ionic halides to which it gave 4 to 6 eV, HSE06 was 1.1 to 2.6 eV narrower than the measured band gap."}}, "run_times": {"this_property": ["Our DFT code, HSE06 single point with band energies (48 atoms, 3 k-points, bands at 3 k-points): 4.6 min on 32 vCPUs (AMD EPYC)."]}}